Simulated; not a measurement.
{"formula": "CaGd4ON4", "space_group": "I4/m", "property": "electric field gradients and quadrupole couplings", "method": {"name": "r²SCAN", "program": "dft", "known_error": "In our tests on 74 crystals, none a known magnet or with a U, 83 quadrupole couplings lay typically 10% from the measured ones, but small ones can be far off, and in four salts with nearly degenerate d orbitals Fe's Mössbauer splittings were mostly 1.6 to 3 times too large."}, "notes": ["The gradients are for atoms at rest. Vzz is the tensor's principal value of largest size. A coupling is the size of eQVzz/h, for the isotope's tabulated quadrupole moment Q (Stone, IAEA, INDC(NDS)-0833, 2021).", "Spin–orbit coupling is left out, which can move the gradients at and beside Gd. In our tests it moved some heavy elements' by next to nothing, and Bi's in Bi₂Se₃ by over half.", "The gradient at Gd is less sure than the known error says: in our tests on three metals, Gd's was 0.4 to 1.6 times the measured one.", "The gradients are those of the magnetic state, whose order, uneven filling of the orbitals or slight distortion can give a site a gradient or an asymmetry that the structure's symmetry forbids. Where it makes a site's atoms differ, the largest is given. An NQR line leaves out the hyperfine field of that order, which would split it.", "The remaining notes are on the crystal's structure and ground state.", "r²SCAN can choose the wrong magnetic order, or give one to a crystal that really has none."], "caution": "The crystal's structure or ground state is in some doubt; see the notes after the results.", "structure": {"cell": {"a": 7.84, "c": 4.945}, "sites": [["Ca", "2a", 0, 0, 0], ["Gd", "8h", 0.1969, 0.3969, 0], ["O", "2b", 0, 0, 0.5], ["N", "8h", 0.1033, 0.6927, 0]], "relaxed_in": "r²SCAN", "starting_structure": "a calculated one, made by putting other elements into a structure from the Materials Project or the Crystallography Open Database and relaxing it with the learned potential PET-OMat"}, "values": {"sites": {"Ca": {"Vzz_1e21_V_per_m2": 2.21, "asymmetry": 0.0, "isotope": "43Ca", "quadrupole_coupling_size_MHz": 2.18, "highest_NQR_line_MHz": 0.468}, "Gd": {"Vzz_1e21_V_per_m2": 11.7, "asymmetry": 0.36, "isotope": "155Gd", "quadrupole_coupling_size_MHz": 360, "highest_NQR_line_MHz": 184}, "O": {"Vzz_1e21_V_per_m2": -0.21, "asymmetry": 0.0, "isotope": "17O", "quadrupole_coupling_size_MHz": 0.129, "highest_NQR_line_MHz": 0.039}, "N": {"Vzz_1e21_V_per_m2": 0.56, "asymmetry": 0.47, "Vzz_axis": "at right angles to c", "isotope": "14N", "quadrupole_coupling_size_MHz": 0.278, "highest_NQR_line_MHz": 0.241}}}, "ground_state": {"method": "r²SCAN", "program": "dft", "energy_above_hull_meV_per_atom": 36, "magnetic_order": "ferromagnetic"}, "notes_on_the_results": {"notes": ["By Löwdin's projections, N's p orbital along the axis of Vzz holds 1.41 electrons, and the two across it 1.41 each on average. These counts move charge from anions to cations, so they compare only between sites with like neighbours, and to about 0.03 electron. In our tests an imbalance of under 0.2 electron followed the gradient poorly.", "The remaining notes are on the crystal's structure and ground state.", "The gap depends on the magnetic order: on the k-points of the final runs in r²SCAN, an order with opposed spins at +2.3 meV per Gd has a gap about 0.4 eV wider than the given order's.", "In r²SCAN, a gap as narrow as this crystal's is often half the real one, or less."]}, "run_times": {"this_property": ["r²SCAN single point with electric field gradients (10 atoms, 256 k-points, spin-polarised): 77 s on 4 vCPUs (Intel Xeon).", "r²SCAN single point (10 atoms, 256 k-points, spin-polarised): 94 s on 4 vCPUs (Intel Xeon).", "Together these used 11 vCPU-minutes."]}}